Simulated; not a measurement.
{"formula": "Yb8Cl17", "space_group": "C2/c", "property": "Bader charges", "method": {"name": "r²SCAN, with Bader's analysis of the density", "program": "our DFT code", "known_error": "In our tests on over 100 crystals, our DFT code's and VASP's mean charges of an element differed by 0.01 e in the median, and by about 0.3 e at most, in perchlorates, where our DFT code's match a calculation with all the electrons."}, "notes": ["A Bader charge is not an oxidation state: in a salt it's usually smaller, and in an alloy it also counts how the atoms share the space.", "Our own script averages the atoms' charges, and gives any maximum of the density on a bond between two like atoms of a non-metal or metalloid to those atoms.", "Electrons between the atoms, as in an electride, count as an atom's unless the density has a maximum there.", "The values leave out spin–orbit coupling.", "The remaining notes are on the crystal's structure and ground state.", "r²SCAN binds trivalent Yb too weakly, by about 0.6 eV for each Yb atom beyond its usual error, and divalent YbCl₂ by 0.4, in our tests against measurement.", "r²SCAN can give a metal moments that are too large, or that the real one lacks, and can choose the wrong order."], "caution": "The crystal's structure or ground state is in some doubt; see the notes after the results.", "values": {"mean_charges_e": {"Yb": 1.69, "Cl": -0.79}, "mean_basin_volumes_Å3": {"Yb": 16.1, "Cl": 28.4}}, "structure": {"cell": {"a": 54.426, "b": 6.52, "c": 6.939, "beta": 96.37}, "sites": [["Yb", "8f", 0.0298, 0.231, 0.0714], ["Yb", "8f", 0.0909, 0.2255, 0.5331], ["Yb", "8f", 0.153, 0.2256, 0.1813], ["Yb", "8f", 0.2157, 0.2257, 0.6316], ["Cl", "4e", 0, 0.9376, 0.25], ["Cl", "8f", 0.0259, 0.3833, 0.4292], ["Cl", "8f", 0.0603, 0.0609, 0.8024], ["Cl", "8f", 0.0801, 0.401, 0.1758], ["Cl", "8f", 0.1214, 0.0583, 0.854], ["Cl", "8f", 0.1375, 0.4153, 0.5033], ["Cl", "8f", 0.1833, 0.0537, 0.9191], ["Cl", "8f", 0.1962, 0.4362, 0.2997], ["Cl", "8f", 0.2445, 0.0181, 0.386]], "relaxed_in": "r²SCAN", "starting_structure": "a calculated one from the Materials Project"}, "ground_state": {"method": "r²SCAN", "program": "our DFT code", "energy_above_hull_meV_per_atom": 0, "magnetic_order": "ferromagnetic", "kind_of_order_is_decided_in_this_method": false}, "notes_on_the_results": {"notes": ["The remaining notes are on the crystal's structure and ground state.", "The magnetic order is undecided, since the lowest states are too close to rank with confidence.", "The ground state's Fermi level lies less than 0.1 eV below a gap of about 2.0 eV, with 2 holes between them for every 50 atoms. A functional without exact exchange, or a high symmetry, can spread out a carrier that the real crystal traps. r²SCAN puts ytterbium's filled 4f states too high, which often closes a gap, and then makes its magnetic order unreliable. In that functional the crystal's electrons nearly fill whole bands, so the real one may well be a semiconductor.", "Its moment on Yb probably comes from its 4f states lying too high, since divalent Yb has none."]}, "run_times": {"this_property": ["Our DFT code, r²SCAN single point with Bader charges, with its SCF unconverged (50 atoms, 81 k-points, spin-polarised): 42 min on 16 vCPUs (Intel Xeon).", "Our DFT code, r²SCAN single point with Bader charges (50 atoms, 81 k-points, spin-polarised): 2.4 h on 32 vCPUs (Intel Xeon).", "Together these used 87 vCPU-hours."]}}